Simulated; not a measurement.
{"formula": "Na3Co(AsO4)(CO3)", "space_group": "P2_1", "property": "band gap", "method": {"name": "HSE06, without phonons or spin–orbit coupling", "program": "dft", "known_error": "In our tests on 44 magnetic insulators of 3d metals, HSE06 missed the measured gap, mostly an edge of absorption, by 0.7 eV on average, and was usually too wide."}, "notes": ["Whether the gap is direct is judged in the zone of the magnetic cell, which is twice as large as the crystal's primitive cell and folds its bands.", "Excitations within a partly filled d shell can absorb light far below this gap.", "The remaining notes are on the crystal's structure and ground state.", "r²SCAN+U can choose the wrong magnetic order, or give one to a crystal that really has none.", "With a U, an order of the d orbitals can distort a crystal far more than it really does."], "structure": {"cell": {"a": 5.132, "b": 6.751, "c": 9.067, "beta": 90.31}, "sites": [["Na", "2a", 0.2283, 0, 0.0799], ["Na", "2a", 0.2468, 0.7497, 0.7457], ["Na", "2a", 0.2479, 0.2492, 0.7461], ["Co", "2a", 0.2126, 0.5031, 0.3511], ["C", "2a", 0.2761, 0.4999, 0.0586], ["As", "2a", 0.3059, 0.9999, 0.4147], ["O", "2a", 0.0563, 0.503, 0.1278], ["O", "2a", 0.1686, 0.9986, 0.5824], ["O", "2a", 0.2221, 0.1967, 0.3092], ["O", "2a", 0.2265, 0.8031, 0.3073], ["O", "2a", 0.2779, 0.4996, 0.9168], ["O", "2a", 0.3655, 0.4987, 0.5597], ["O", "2a", 0.4898, 0.4968, 0.1329]], "relaxed_in": "r²SCAN+U (U = 2.3 eV on Co)", "starting_structure": "a calculated one from the Materials Project"}, "values": {"band_gap_eV": 4.57, "gap_type": "indirect, but nearly direct", "least_direct_gap_eV": 4.59, "sizes_of_the_largest_moments_within_atomic_spheres_μB": {"Co": 2.62}}, "ground_state": {"method": "r²SCAN+U", "program": "dft", "energy_above_hull_meV_per_atom": 0, "band_gap_eV": 3.66, "magnetic_order": "antiferromagnetic"}, "notes_on_the_results": {"notes": ["The remaining notes are on the crystal's structure and ground state.", "The crystal's structure is within 0.1 Å of space group P2_1/m.", "The crystal's relaxation began in space group P2_1/m with 26 atoms in the primitive cell, and didn't keep that symmetry."]}, "run_times": {"this_property": ["HSE06 single point with band energies (52 atoms, 8 k-points, bands at 5 k-points, spin-polarised): 4.9 min on 32 vCPUs (Intel Xeon)."]}}